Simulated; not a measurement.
{"formula": "YbVO4", "space_group": "I4_1/amd", "property": "a calculation that gave no result", "of": "the optical frequencies, with the atoms that move in each", "method": {"name": "lattice dynamics at Γ, starting from the crystal as relaxed in HSEsol", "program": "our DFT code", "in_general": "The harmonic frequencies at the zone centre of the primitive cell are calculated in the ground state's own method and magnetic order, for a metal or an insulator. They leave out the longitudinal shift, anharmonicity and the rest of the zone, so they can't show that a crystal is stable. Against 15 or more crystals' measurements, r²SCAN's and HSE06's highest frequency was typically 2 or 3% off, more if soft. Our DFT code gives the force constants, or VASP the forces on displaced atoms, from which our own scripts take them. The scripts impose the crystal's symmetry and the acoustic sum rule, and find the modes."}, "notes": ["Its times may leave out other runs that it had begun."], "structure": {"origin_choice": 2, "cell": {"a": 6.993, "c": 6.17}, "sites": [["Yb", "4a", 0, 0.75, 0.125], ["V", "4b", 0, 0.25, 0.375], ["O", "16h", 0, 0.0644, 0.2005]], "relaxed_in": "HSEsol", "starting_structure": "a calculated one from the Materials Project"}, "notes_on_the_results": {"notes": ["The electrons, or their response, did not reach self-consistency."]}, "run_times": {"this_calculation": ["Our DFT code, HSEsol DFPT Γ-point phonons with their ground state, stopped by an error, 2 runs (24 atoms, 16 k-points, spin-polarised): 19 to 23 min each on 32 vCPUs."]}}